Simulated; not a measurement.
{"formula": "Ta2O5", "space_group": "C2/c", "property": "a dopant's or impurity's charge states, levels and formation energy", "of": {"defect": "interstitial Zn"}, "series": ["Guests between the atoms in Ta2O5 (C2/c)", "Zn between the atoms in different crystals"], "results": {"r²SCAN": {"method": {"name": "r²SCAN supercell at one k-point, searched from several starting structures in PBEsol, corrected for its size, and set against HSE06's band edges, with the energies of the states that are stable or nearly so from a larger supercell of 168 atoms", "program": "VASP 6.6.1 for the supercells and the alignment of the band edges, and our DFT code for the host's permittivities, gap in HSE06 and competing phases, with our own scripts for the search, the relaxations and the size correction", "known_error": "As it's run here, against 10 measured levels of interstitials (all in Si or Ge), this method was 0.08 eV off on average, or 7% of the gap (18% at worst), where guessing mid-gap is 27% off. Any that it didn't find in the gap (2) count as at its edge. That passed our mark. The tests of the method as it's run here weren't blind: the calculation, and our rules for which values count, were refined after results on those cases had been seen, though nothing was fitted to them. Formation energies were checked only for 8 interstitial 3d metals in Si, and were 0.43 eV (16%) from measured ones on average, and mostly too low.", "formation_energies": "They are VASP's, all lowered by 0.10 eV, which is our DFT code's difference from it on single points at a charge of +2, each with its own elements. That is because VASP's PAW files here are lighter."}, "values": {"host_band_gap_in_HSE06_eV": 4.74, "stable_charges": [2, 1], "further_charges_may_be_stable": true, "transition_levels": [{"charges": "+2/+1", "above_valence_band_eV": null, "below_conduction_band_eV": null}], "formation_energy_with_fermi_level_at_valence_band_top_eV": {"+2": -6.38, "+1": null}, "formation_energy_with_fermi_level_in_mid_gap_eV": -1.64, "growth_for_these_energies": {"favours_the_defect": "most", "chemical_potentials_from_elements_at_0_K_eV": {"Zn": 0.0}, "in_equilibrium_with": ["elemental Zn"]}, "unpaired_electrons": {"+2": 0, "+1": 1}}, "bader_charges": {"method": "Bader's partition of r²SCAN's density in our DFT code, on VASP's structures and spins, in units of e. They are usually much smaller than formal charges.", "by_the_cell's_charge": {"+2": {"guest": 1.37, "nearest_neighbours": [{"element": "O", "count": 4, "mean_charge": -1.23, "in_the_perfect_crystal": -1.16}]}}}, "second_code": {"method": "Our DFT code repeated the stable states in r²SCAN as single points on VASP's structures and spins, with its own PAW files and its own energies of the elements. It then searched each for a lower electronic state, with the spin free and the atoms held. The structures, the band edges, any change in a larger supercell and any hydrogen-like estimate are taken from the first calculation, so those aren't checked. For a localised carrier only the closed shell at its structure was repeated, since its energy is taken from that.", "formation_energy_from_the_elements_in_mid_gap": {"VASP_eV": -1.55, "dft_eV": -1.64, "difference_as_percent": -6.1}, "search_by_charge": {"+2": "It found no state more than 0.05 eV lower."}}}, "HSE06": {"method": {"name": "HSE06 supercell at one k-point, with the atoms relaxed from where r²SCAN left them after a search in PBEsol, and corrected for its size, with r²SCAN's changes of energy in a larger supercell of 168 atoms", "program": "Our DFT code, after the semilocal runs in VASP 6.6.1, with our own scripts for the search, the relaxations and the size correction", "known_error": "As it's run here, against 9 measured levels of interstitials (all in Si or Ge), this method was 0.13 eV off on average, or 12% of the gap (28% at worst), where guessing mid-gap is 26% off. Any that it didn't find in the gap (2) count as at its edge. That missed our pass mark, since it lacked over a fifth of the levels. It gave no value for 1 more. The tests of the method as it's run here weren't blind: the calculation, and our rules for which values count, were refined after results on those cases had been seen, though nothing was fitted to them."}, "values": {"host_band_gap_eV": 4.75, "stable_charges": null, "transition_levels": [{"charges": "+2/+1", "above_valence_band_eV": null, "below_conduction_band_eV": null}, {"charges": "+1/0", "above_valence_band_eV": null, "below_conduction_band_eV": null}]}}, "DD-RSH-CAM": {"method": {"name": "DD-RSH-CAM supercell at one k-point, with the atoms relaxed from where r²SCAN left them after a search in PBEsol, and corrected for its size, with r²SCAN's changes of energy in a larger supercell of 168 atoms", "program": "Our DFT code, after the semilocal runs in VASP 6.6.1, with our own scripts for the search, the relaxations and the size correction", "known_error": "As it's run here, against 9 measured levels of interstitials (all in Si or Ge), this method was 0.23 eV off on average, or 20% of the gap (54% at worst), and mostly too high, where guessing mid-gap is 26% off. Any that it didn't find in the gap (2) count as at its edge. That missed our pass mark, since it lacked over a fifth of the levels. It gave no value for 1 more. The tests of the method as it's run here weren't blind: the calculation, and our rules for which values count, were refined after results on those cases had been seen, though nothing was fitted to them."}, "values": {"host_band_gap_eV": 5.64, "stable_charges": [2, 1, 0], "further_charges_may_be_stable": true, "transition_levels": [{"charges": "+2/+1", "above_valence_band_eV": 5.04, "below_conduction_band_eV": 0.6}, {"charges": "+1/0", "above_valence_band_eV": null, "below_conduction_band_eV": null}], "capture_of_a_carrier": {"charge_before": 1, "captures": "hole", "zero_phonon_line_eV": 5.04, "relaxation_energy_eV": 0.69, "mean_phonon_energy_meV": 90, "huang_rhys_factor": 7.7, "classical_barrier_to_nonradiative_capture_eV": 6.82, "emission_peak_if_radiative_eV": 4.35, "emission_width_at_300_K_eV": 0.61}}}}, "agreement": "The functionals r²SCAN and DD-RSH-CAM agree that this defect can turn positive (a donor level), but not on its charges: in r²SCAN it is stable at a charge of +2 and +1; in DD-RSH-CAM at +2, +1 and 0. A level counts here however deep it is, and needn't dope the crystal. In r²SCAN a state at a disputed charge isn't counted, so that difference may not be real. Further charges may be stable in each. The defect has no settled list of charges in HSE06. No level has a value in two of them. Levels that aren't settled in r²SCAN, HSE06 and DD-RSH-CAM are left out of this comparison, and may differ more. These results aren't independent: the hybrids start from r²SCAN's structures and spins, or from each other's, and try no other charge, and r²SCAN takes HSE06's band edges.", "formation_energy_from_the_elements_in_mid_gap": {"about": "The guest comes from its element at 0 K, and any atom that it replaces returns to its own, so no compound limits their chemical potentials. The Fermi level is in the middle of HSE06's gap, and each method has its own lowest charge there. The elements have r²SCAN's structures and magnetic orders in each method, but for weak moments and moves worth under 0.05 eV, and any change that r²SCAN found in a larger supercell is added in each. Unless it's noted otherwise, the r²SCAN and rev-vdW-DF2 values are VASP's, shifted by our DFT code's difference from it on single points in r²SCAN. The HSE06 value comes from the same code and supercells as its levels, with no dispersion forces. The rev-vdW-DF2 value comes from single points in VASP on r²SCAN's structures and spins, at each charge within 0.5 eV of the lowest in r²SCAN. HSE06's and rev-vdW-DF2's formation energies haven't been checked against measurements.", "r²SCAN": {"program": "VASP, shifted towards our DFT code", "charge": 2, "energy_eV": -1.64}, "HSE06": {"program": "our DFT code", "charge": 2, "energy_eV": -1.66, "by_charge_with_fermi_level_at_valence_band_top_eV": {"+2": -6.41}}, "rev-vdW-DF2": {"program": "VASP, shifted towards our DFT code", "charge": 2, "energy_eV": -1.33}, "agreement": {"on_the_sign": "they agree", "spread_eV": 0.33, "spread_as_percent_of_the_mean_size": 21}}, "explaining_quantities": {"about": "These are for the first supercell, and the charges that came out stable, except those whose energy is only an estimate. Each functional relaxes from the last one's structure, and stops once it's predicted to gain under 8 meV more (16 in r²SCAN, after its first step), so distances may be a few hundredths of an Å off its own minimum, or still the last one's. One k-point can split bonds that should be equal, by as much as 6% for a soft centre in a narrow gap, and so a splitting of that size doesn't show a real distortion. A guest's move off its site may be false too. Orbitals are Kohn–Sham ones at the supercell's one k-point, which misses the band edges, and count from that functional's own valence-band top with no correction for the cell's charge, so they aren't transition levels. The nearest atoms needn't all be bonded.", "host_band_edges_on_r²SCAN's_structure_with_the_mean_potentials_aligned": {"r²SCAN": {"valence_band_top_eV": 0.0, "conduction_band_bottom_eV": 3.63}, "HSE06": {"valence_band_top_eV": -0.72, "conduction_band_bottom_eV": 4.02}}, "host_static_permittivity_in_r²SCAN_principal_values": [20.1, 29.1, 47.3], "r²SCAN": {"moments_and_shares": "within VASP's atomic spheres", "by_charge": {"+2": {"nearest_atoms_Å": {"O": [1.92, 1.92, 1.93, 2.11]}, "largest_move_of_a_host_atom_Å": 0.16, "the_cell's_moment_μB": 0, "highest_filled_orbital": {"eV": -0.13, "percent_on_the_guest": 4}, "lowest_empty_orbital": {"eV": 3.7, "percent_on_the_guest": 0}}, "+1": {"is_settled": false, "nearest_atoms_Å": {"O": [1.91, 1.93, 1.95, 2.11, 2.38]}, "largest_move_of_a_host_atom_Å": 0.2, "percent_of_the_trapped_carrier_on_the_guest": 1}}}, "HSE06": {"moments_and_shares": "Hirshfeld's and Voronoi's, in our DFT code", "by_charge": {"+2": {"is_settled": false, "nearest_atoms_Å": {"O": [1.94, 1.94, 1.94, 2.1, 2.39]}, "largest_move_of_a_host_atom_Å": 0.15, "the_cell's_moment_μB": 0, "highest_filled_orbital": {"eV": -0.16, "percent_on_the_guest": 1}, "lowest_empty_orbital": {"eV": 4.83, "percent_on_the_guest": 0}}}}, "DD-RSH-CAM": {"moments_and_shares": "Hirshfeld's and Voronoi's, in our DFT code", "by_charge": {"+2": {"nearest_atoms_Å": {"O": [1.93, 1.94, 1.94, 2.09, 2.35]}, "largest_move_of_a_host_atom_Å": 0.15, "the_cell's_moment_μB": 0, "highest_filled_orbital": {"eV": -0.17, "percent_on_the_guest": 1}, "lowest_empty_orbital": {"eV": 5.74, "percent_on_the_guest": 0}}, "+1": {"nearest_atoms_Å": {"O": [1.92, 1.94, 1.96, 2.09, 2.31]}, "largest_move_of_a_host_atom_Å": 0.16, "the_cell's_moment_μB": 1, "moment_on_the_guest_μB": 0.01, "highest_filled_orbital": {"eV": 4.39, "percent_on_the_guest": 1}, "lowest_empty_orbital": {"eV": 5.75, "percent_on_the_guest": 0}}}}}, "structure": {"host": {"relaxed_in": "r²SCAN", "relaxed_by": "our DFT code", "cell": {"a": 12.823, "b": 4.867, "c": 5.535, "beta": 103.8}, "sites": [["Ta", "8f", 0.1403, 0.2463, 0.2657], ["O", "4e", 0, 0.1033, 0.25], ["O", "8f", 0.1103, 0.4453, 0.9752], ["O", "8f", 0.2049, 0.0705, 0.6276]], "starting_structure": "a calculated one from the Open Quantum Materials Database"}, "defect_in_r²SCAN": {"supercell_vectors_Å": [[6.411, -7.301, 0.028], [-7.755, -2.434, 5.341], [-5.068, -7.301, -5.397]], "the_16_nearest_atoms_from_the_guest_by_charge_Å": {"+2": [["O", -0.36, 1.84, 0.38], ["O", 0.71, -0.81, 1.6], ["O", -1.52, -0.79, -0.87], ["O", 1.33, -1.29, -1.01], ["O", 0.25, 0.8, -2.26], ["O", 2.34, 1.02, -0.26], ["Ta", 1.43, -2.44, 0.5], ["Ta", -1.55, 0.17, -2.54], ["O", -0.39, -2.99, 0.37], ["Ta", 1.47, 2.68, 0.49], ["Ta", 2.1, 0.16, -2.27], ["O", -2.17, -1.32, 1.79], ["Ta", -2.22, -2.37, 0.27], ["Ta", 0.73, 0.19, 3.21], ["O", -1.05, 0.86, 3.04], ["Ta", -2.18, 2.58, 0.27]], "+1, not settled": [["O", -1.53, -0.8, -0.81], ["O", -0.36, 1.84, 0.43], ["O", 0.7, -0.79, 1.63], ["O", 1.36, -1.31, -0.95], ["O", 0.29, 0.8, -2.22], ["O", 2.35, 1.03, -0.2], ["Ta", 1.43, -2.43, 0.55], ["Ta", -1.59, 0.24, -2.53], ["Ta", 2.08, 0.19, -2.2], ["O", -0.38, -3.0, 0.43], ["Ta", 1.47, 2.68, 0.54], ["O", -2.17, -1.32, 1.87], ["Ta", -2.19, -2.32, 0.3], ["Ta", 0.72, 0.18, 3.28], ["O", -1.05, 0.88, 3.09], ["Ta", -2.17, 2.59, 0.31]]}}}, "notes": {"on all the methods": ["Charges from +2 to 0 were calculated, in a supercell of 70 atoms whose images lie 9.7 Å apart. There, at one mean-value k-point, away from Γ, VASP relaxed 30 defect structures with PBEsol, and then, with r²SCAN, the best at each charge that the defect held. A relaxation stops, often at its first step in the second functional, once it is predicted to gain under 4 meV more in the first or 8 meV in the second (16 after its first step), and that gain is counted. One that runs out of steps may have up to 50 meV left. The size correction (after Kumagai and Oba) uses a static permittivity of 20 to 47 by axis. Of the structures in PBEsol, 12 began from random places, at a charge of +2. Where PBEsol left other forms near the best there, the lowest few were relaxed in r²SCAN too. That stage found no clearly lower state that is counted.", "Only its likeliest places and some random ones were calculated, so a lower one may have been missed.", "A guest that takes a host atom's site, and leaves that atom between the others, can count as this defect too, but the search often misses such forms. The values aren't compared with those of the two as separate defects, which may cost less.", "Only the nearest neighbours are listed, so longer bonds may be left out.", "Every value leaves out spin–orbit coupling, which in r²SCAN narrows the host's gap by 0.03 eV (1%).", "The host was relaxed with its symmetry kept. On a coarser k-mesh that both codes took, VASP's gap with the supercell's PAW files differs from our DFT code's in HSE06 by −0.093 eV (−2.0%), and in DD-RSH-CAM by −0.162 eV (−2.9%). The conduction-band bottom is set by our DFT code's gap, so depths below it from VASP's cells would change by as much against VASP's own.", "DD-RSH-CAM's share of exact exchange comes from the electronic permittivity in r²SCAN, and wasn't made self-consistent. Fitted to the screening in the random-phase approximation on r²SCAN's bands, its inverse range is 1.43 Å⁻¹.", "The search can still miss a lower structure. In 91 settled defects of a random sample, twelve further random starting structures at each charge that they held lowered the least energy at some Fermi level by over 0.1 eV in 11, in r²SCAN's first supercell. The median of those falls was 0.4 eV (17% of the gap), and the largest 1.9 eV. Counting unstable charges too, 27 of 424 states fell by over 0.1 eV. This record's values include no such further random structures.", "To scale any error here, 0.1 eV is 2.1% of this crystal's gap in HSE06. The tests and other runs of ours that the methods' notes cite mostly used earlier builds of the programs."], "on r²SCAN": ["Aligned by the mean electrostatic potential, HSE06's valence-band top lies 0.72 eV below r²SCAN's, and its conduction-band bottom 0.39 eV above r²SCAN's, whose gap is 3.63 eV with the supercell's settings. Unless it is said below, a deep level stays put while those edges move, so its depth changes by that edge's shift.", "With r²SCAN, VASP also relaxed the states that are stable or nearly so in a larger supercell, of 168 atoms whose images lie 12.8 Å apart, and corrected them likewise. That changed their energies by +0.01 eV at +2 and −0.10 eV at +1 with the electron trapped. The results include those changes, while the structures are the first cell's. Any other charge takes the change of the nearest one that was repeated without a trapped carrier. Counting from the valence-band top, the first cell alone gave (+2/+1) at 4.37 eV; (+1/0) not settled. Not all of that is settled. A still larger cell might move (+2/+1) by up to as much again, either way.", "It isn't known whether the defect can turn negative.", "At a charge of +2, it has 4 O at 1.92 to 2.11 Å. At a charge of +1 the defect has the localised electron. 48% of its orbital is on one Ta, with 16% in all on two more Ta nearby. The first Ta's 6 bonds to O, of 1.93 to 2.07 Å, change by between −0.02 and +0.08 Å.", "The following capture's numbers are only for information, and aren't settled, since the energy of one of its two charges isn't. At a charge of +1 the defect can capture a hole from the valence-band top, which frees 4.26 eV. The atoms then move, by 2.0 amu^½ Å in mass-weighted distance, and give 0.55 eV to phonons, so the emission peaks at 3.71 eV. That relaxation includes its change of −0.27 eV from the first supercell to the larger one in r²SCAN. Of the first supercell's 0.82 eV, 0.33 eV is the correction for the cell's size, mostly for the ions' polarisation beyond it. The motion and its forces are only those within the cell. By the forces that set off that motion, the phonons' mean energy is 82 meV, and so the Huang–Rhys factor is 6.7. That makes the band 0.50 eV wide at half its height in the cold, and 0.52 eV at 300 K. The two states' parabolas cross 6.2 eV up, which is the classical barrier to capture without light. Any error in HSE06's gap passes into these energies.", "At a charge of +1 the electron is loosely trapped. In our tests such ones came out up to 1.1 eV deeper than in HSE06, so that charge's energy and levels aren't settled. Whether a charge more negative than +1 is stable isn't known, since that turns on an energy that this method can't give.", "These numbers aren't settled, and are only for information. With the Fermi level at the valence-band top, the formation energy came out at −2.12 eV at a charge of +1 and 2.59 eV or less at 0. A bound isn't a run's energy, but that of the next charge with a weakly bound carrier added. A localised carrier's energy is from an orbital of the distorted cell without it, and moves with its band edge from r²SCAN to HSE06. Counted from the valence-band top, the runs put the level (+2/+1) at 4.26 eV.", "With the Fermi level less than 3.19 eV above the valence-band top its energy is below zero, so it would form until it had pushed the Fermi level back.", "In such a compound of Ta, HSE06's gap may be too wide as well as too narrow, and the levels' depths err with it. The edges' error also passes into the formation energies of charged states, and of those with a shallow or localised carrier.", "The chemical potentials rest on energies at 0 K in r²SCAN, by our DFT code, of the elements, the host and any competing phases, each relaxed within its symmetry and searched for lower magnetic states in small cells. Those phases were picked from lists of known and predicted crystals by earlier calculations and learned potentials' estimates, so one may have been missed. Unmeasured cells that seem to be only the host with a little of the guest weren't counted."], "on HSE06": ["Our DFT code then relaxed the perfect cell and two of the defect's structures in HSE06, on the same lattice. The perfect cell's atoms moved by up to 0.04 Å, which gained 0.10 eV, and the defect's structures were given the same moves beforehand. The valence-band top and the gap of 4.75 eV are HSE06's by our DFT code for the crystal's own cell, whose atoms were relaxed likewise, but on a k-mesh and with its symmetry kept. That widened the gap by 0.01 eV.", "At each structure's end our DFT code searched for a lower electronic state, with the net spin free. The atoms were held in that search, so it can miss a state that is lower only once they have moved. For the states that count it found none more than 0.03 eV lower.", "With r²SCAN, VASP also relaxed the states that are stable or nearly so in a larger supercell, of 168 atoms whose images lie 12.8 Å apart, and corrected them likewise. That changed their energies by +0.01 eV at +2 and −0.10 eV at +1. HSE06 wasn't run in that cell, and its energies at those charges are given the same changes. A still larger cell might move a level by up to as much again, either way. Any other charge takes the change of the nearest one that was repeated without a trapped carrier. Where its own electron is spread and not trapped, that state takes the change of the one without it.", "As the Fermi level rises through the gap, the defect's charge seems to go from +2 to +1, then 0. (+2/+1) isn't settled: at a charge of +1, the study in r²SCAN, with self-interaction taken out, traps its electron, and the hybrid binds it less than that study does, and by under 0.6 eV if at all, starting from a structure from that study. (+1/0) isn't settled: at a charge of +1, the study in r²SCAN, with self-interaction taken out, traps its electron, and the hybrid binds it less than that study does, and by under 0.6 eV if at all, starting from a structure from that study. It isn't known whether the defect can turn negative.", "Counting from the valence-band top, the study from r²SCAN's energies, in HSE06's gap of 4.74 eV on r²SCAN's structure, has (+2/+1) at 4.26 eV; (+1/0) not settled. That study's energy at a charge of +1 isn't plain r²SCAN's, whose self-interaction tends to spread a carrier. The trapped electron's energy is taken from its orbital, as calculated in the same structure without that carrier. Not all of that study's levels are settled.", "At a charge of +2, it has 4 O at 1.94 to 2.10 Å.", "The defect's own relaxation in HSE06 gained 0.02 eV at +2. With self-interaction taken out, the study in r²SCAN traps an electron 0.48 eV from the conduction-band bottom, at a charge of +1. Methods can differ by half an eV or more on such a carrier, even on one structure.", "These further numbers aren't settled. A state at a charge of +1 isn't counted, since a carrier is bound less than in r²SCAN with its self-interaction taken out. If it is counted, then by HSE06's own states, at +2 and +1, (+2/+1) lies 0.23 eV below the conduction-band bottom. The energy of so spread an electron depends on the cell. At its one k-point, the perfect crystal's lowest empty level lies 0.13 eV above the conduction-band bottom, and the electron gains up to 0.16 eV by exchange with itself.", "In such a compound of Ta, HSE06's gap may be too wide as well as too narrow, and the levels' depths err with it."], "on DD-RSH-CAM": ["Our DFT code then relaxed the perfect cell and two of the defect's structures in DD-RSH-CAM, on the same lattice. The perfect cell's atoms moved by up to 0.07 Å, which gained 0.39 eV, and the defect's structures were given the same moves beforehand. The valence-band top and the gap of 5.64 eV are DD-RSH-CAM's by our DFT code for the crystal's own cell, whose atoms were relaxed likewise, but on a k-mesh and with its symmetry kept. That widened the gap by 0.02 eV. DD-RSH-CAM's share of exact exchange falls from 100% at short range to 19% at long range, which is the inverse of the crystal's electronic permittivity, and is half way between at 0.3 Å. Where a band edge is made of d levels whose shell isn't full, DD-RSH-CAM's gap can be far too wide: by 1 to 3 eV in the monoxides from MnO to NiO (Liu et al., 2020, J. Phys.: Condens. Matter 32, 015502). In our tests it is 0.7 eV too wide in TiO₂, whose shell is empty, and in LiCoO₂, whose cobalt has no moment, it is 6.5 eV where HSE06 gives 4.2.", "At each structure's end our DFT code searched for a lower electronic state, with the net spin free. The atoms were held in that search, so it can miss a state that is lower only once they have moved. For the states that count it found none more than 0.03 eV lower.", "With r²SCAN, VASP also relaxed the states that are stable or nearly so in a larger supercell, of 168 atoms whose images lie 12.8 Å apart, and corrected them likewise. That changed their energies by +0.01 eV at +2 and −0.10 eV at +1. DD-RSH-CAM wasn't run in that cell, and its energies at those charges are given the same changes. A still larger cell might move a level by up to as much again, either way. Any other charge takes the change of the nearest one that was repeated without a trapped carrier. Where its own electron is spread and not trapped, that state takes the change of the one without it.", "As the Fermi level rises through the gap, the defect's charge goes from +2 to +1, then 0. (+2/+1) lies 5.04 eV above the valence-band top and 0.60 eV below the conduction-band bottom. (+1/0) isn't settled: at a charge of 0, a further electron may well be held like the one before it, but this method can't show by how much. It isn't known whether the defect can turn negative.", "Counting from the valence-band top, the study from r²SCAN's energies, in HSE06's gap of 4.7 eV, has (+2/+1) at 4.26 eV; (+1/0) not settled. That puts (+2/+1) 0.48 eV below HSE06's conduction-band bottom. That study's energy at a charge of +1 isn't plain r²SCAN's, whose self-interaction tends to spread a carrier. The trapped electron's energy is taken from its orbital, as calculated in the same structure without that carrier. Not all of that study's levels are settled.", "At a charge of +2, it has 5 O at 1.93 to 2.35 Å. At a charge of +1, with one unpaired electron and 52% of the atoms' spin on one Ta, it has 5 O at 1.92 to 2.31 Å.", "The defect's own relaxation in DD-RSH-CAM gained 0.05 eV at +2 and 0.09 eV at +1. With self-interaction taken out, the study in r²SCAN traps an electron 0.48 eV from the conduction-band bottom, at a charge of +1. Methods can differ by half an eV or more on such a carrier, even on one structure.", "At a charge of +1 the defect can capture a hole from the valence-band top, which frees 5.04 eV. The atoms then move, by 1.5 amu^½ Å in mass-weighted distance, and give 0.69 eV to phonons, so the emission peaks at 4.35 eV. Of that relaxation, 0.27 eV is the correction for the cell's size, mostly for the ions' polarisation beyond it. The motion and its forces are only those within the cell. By the forces that set off that motion, the phonons' mean energy is 90 meV, and so the Huang–Rhys factor is 7.7. That makes the band 0.59 eV wide at half its height in the cold, and 0.61 eV at 300 K. The two states' parabolas cross 6.8 eV up, which is the classical barrier to capture without light. Any error in DD-RSH-CAM's gap passes into these energies. Stiff modes rule the phonons' mean energy, so the Huang–Rhys factor is a lower bound. This hybrid's light, as it's calculated here, wasn't checked against measurement."]}, "run_times": ["HSE06 single point, with a search for lower states, in our DFT code (70 atoms): 562 s on 8 vCPUs (AMD EPYC).", "HSE06 relaxation, with a search for lower states, in our DFT code, 3 runs (70 to 71 atoms): 305 to 3,034 s each on 8 vCPUs (AMD EPYC, Intel Xeon).", "HSE06 band edges of the host in our DFT code (14 atoms): 24 s on 16 vCPUs (AMD EPYC).", "HSE06 relaxation of the host's own cell in our DFT code (14 atoms): 191 s on 8 vCPUs (Intel Xeon).", "HSE06 band edges of the host in our DFT code (14 atoms): 157 s on 8 vCPUs (Intel Xeon).", "DD-RSH-CAM single point, with a search for lower states, in our DFT code, 2 runs (70 to 71 atoms): 446 to 770 s each on 8 vCPUs (AMD EPYC).", "DD-RSH-CAM relaxation, with a search for lower states, in our DFT code, 3 runs (70 to 71 atoms): 640 to 3,471 s each on 8 vCPUs (AMD EPYC, Intel Xeon).", "DD-RSH-CAM band edges of the host in our DFT code (14 atoms): 86 s on 16 vCPUs (AMD EPYC).", "DD-RSH-CAM relaxation of the host's own cell in our DFT code (14 atoms): 487 s on 8 vCPUs (Intel Xeon).", "DD-RSH-CAM band edges of the host in our DFT code (14 atoms): 159 s on 8 vCPUs (AMD EPYC).", "HSE06 single point of a reference in our DFT code (2 atoms): 28 s on 8 vCPUs (AMD EPYC).", "r²SCAN single point, with a search for lower states, in our DFT code, 3 runs (70 to 71 atoms): 59 to 456 s each on 8 vCPUs (AMD EPYC, Intel Xeon).", "r²SCAN single point of a reference in our DFT code (2 atoms): 6 s on 8 vCPUs (AMD EPYC)."]}